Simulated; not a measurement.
{"series": "Responses to fields and strains: Wurtzites with 4 Zn on cation sites and 4 Si on cation sites, in a cell of 48 formula units, stress-free", "what_changes": "the host", "about": "These values are gathered from the members' own records, and the series may have further members that aren't given here. A pair of members is compared in the methods that have both. The methods disagree on it if two put it in opposite orders, each by more than any stated margin, and it's otherwise too close to tell if one is within that margin. Signs are counted likewise. A percentage is null where the mean size is within the margin. Agreement between methods doesn't show that they're right.", "quantities": [{"quantity": "the wurtzite phase's static permittivity along c", "methods_and_checks": [{"for": ["AlN", "Al0.75Sc0.25N", "Al0.67Sc0.33N"], "about": "DFT, for one domain at 0 K, from structures that the learned potential PET-MAD proposed. Each functional has its own relaxations. Against measurements, the static permittivity of stress-free cells in r²SCAN+rVV10 had errors of −35 to +15% (9 values) in AlN and its alloys."}, {"for": ["GaN"], "about": "DFT, for one domain at 0 K, from structures that the learned potential PET-MAD proposed. Each functional has its own relaxations. Against measurements, the static permittivity of stress-free cells in r²SCAN+rVV10 had errors of +0 to +1% (2 values) in GaN."}], "members": [{"member": "AlN", "r²SCAN+rVV10": 9.54, "r²SCAN": 9.57, "PBEsol": 10.23, "LDA": 9.94, "HSE06": 9.52}, {"member": "GaN", "r²SCAN+rVV10": 10.88, "r²SCAN": 10.99, "PBEsol": 11.59, "LDA": 11.09, "HSE06": 10.65}, {"member": "Al0.75Sc0.25N", "r²SCAN+rVV10": 12.7, "r²SCAN": 12.75, "PBEsol": 13.58, "LDA": 13.31, "HSE06": 12.58}, {"member": "Al0.67Sc0.33N", "r²SCAN+rVV10": 13.83, "r²SCAN": 13.75, "PBEsol": 14.97, "LDA": 14.9, "HSE06": 13.57}], "agreement": {"margin": 0.05, "all methods": {"on_each_member's_sign": {"agree": 4, "disagree": 0}, "on_each_pair's_order": {"agree": 6, "disagree": 0}}, "r²SCAN against r²SCAN+rVV10": {"on_each_member's_sign": {"agree": 4, "disagree": 0}, "on_each_pair's_order": {"agree": 6, "disagree": 0}, "mean_difference": 0.0275, "mean_absolute_difference_as_percent_of_the_mean_size": 0.6, "mean_absolute_difference_in_changes_between_members_as_percent_of_their_mean_size": 4.0}, "PBEsol against r²SCAN+rVV10": {"on_each_member's_sign": {"agree": 4, "disagree": 0}, "on_each_pair's_order": {"agree": 6, "disagree": 0}, "mean_difference": 0.855, "mean_absolute_difference_as_percent_of_the_mean_size": 7.3, "mean_absolute_difference_in_changes_between_members_as_percent_of_their_mean_size": 10.3}, "LDA against r²SCAN+rVV10": {"on_each_member's_sign": {"agree": 4, "disagree": 0}, "on_each_pair's_order": {"agree": 6, "disagree": 0}, "mean_difference": 0.573, "mean_absolute_difference_as_percent_of_the_mean_size": 4.9, "mean_absolute_difference_in_changes_between_members_as_percent_of_their_mean_size": 19.0}, "HSE06 against r²SCAN+rVV10": {"on_each_member's_sign": {"agree": 4, "disagree": 0}, "on_each_pair's_order": {"agree": 6, "disagree": 0}, "mean_difference": -0.157, "mean_absolute_difference_as_percent_of_the_mean_size": 1.3, "mean_absolute_difference_in_changes_between_members_as_percent_of_their_mean_size": 5.7}}}, {"quantity": "the wurtzite phase's e33, in C/m²", "methods_and_checks": [{"for": ["AlN", "Al0.75Sc0.25N", "Al0.67Sc0.33N"], "about": "DFT, for one domain at 0 K, from structures that the learned potential PET-MAD proposed. Each functional has its own relaxations. Against measurements, the constants e of stress-free cells in r²SCAN+rVV10 had errors of −13 to +24% (14 values) in AlN and its alloys."}, {"for": ["GaN"], "about": "DFT, for one domain at 0 K, from structures that the learned potential PET-MAD proposed. Each functional has its own relaxations. This quantity wasn't checked against measurements in GaN."}], "members": [{"member": "AlN", "r²SCAN+rVV10": 1.4, "r²SCAN": 1.34, "PBEsol": 1.48, "LDA": 1.54, "HSE06": 1.41}, {"member": "GaN", "r²SCAN+rVV10": 0.74, "r²SCAN": 0.67, "PBEsol": 0.71, "LDA": 0.78, "HSE06": 0.71}, {"member": "Al0.75Sc0.25N", "r²SCAN+rVV10": 2.13, "r²SCAN": 2.05, "PBEsol": 2.24, "LDA": 2.36, "HSE06": 2.13}, {"member": "Al0.67Sc0.33N", "r²SCAN+rVV10": 2.51, "r²SCAN": 2.37, "PBEsol": 2.69, "LDA": 2.91, "HSE06": 2.48}], "agreement": {"margin": 0.015, "all methods": {"on_each_member's_sign": {"agree": 4, "disagree": 0}, "on_each_pair's_order": {"agree": 6, "disagree": 0}}, "r²SCAN against r²SCAN+rVV10": {"on_each_member's_sign": {"agree": 4, "disagree": 0}, "on_each_pair's_order": {"agree": 6, "disagree": 0}, "mean_difference": -0.0875, "mean_absolute_difference_as_percent_of_the_mean_size": 5.2, "mean_absolute_difference_in_changes_between_members_as_percent_of_their_mean_size": 4.1}, "PBEsol against r²SCAN+rVV10": {"on_each_member's_sign": {"agree": 4, "disagree": 0}, "on_each_pair's_order": {"agree": 6, "disagree": 0}, "mean_difference": 0.085, "mean_absolute_difference_as_percent_of_the_mean_size": 5.9, "mean_absolute_difference_in_changes_between_members_as_percent_of_their_mean_size": 10.9}, "LDA against r²SCAN+rVV10": {"on_each_member's_sign": {"agree": 4, "disagree": 0}, "on_each_pair's_order": {"agree": 6, "disagree": 0}, "mean_difference": 0.203, "mean_absolute_difference_as_percent_of_the_mean_size": 11.9, "mean_absolute_difference_in_changes_between_members_as_percent_of_their_mean_size": 19.4}, "HSE06 against r²SCAN+rVV10": {"on_each_member's_sign": {"agree": 4, "disagree": 0}, "on_each_pair's_order": {"agree": 6, "disagree": 0}, "mean_difference": -0.0125, "mean_absolute_difference_as_percent_of_the_mean_size": 1.0, "mean_absolute_difference_in_changes_between_members_as_percent_of_their_mean_size": 2.5}}}, {"quantity": "the wurtzite phase's d33 with its plane clamped, in pm/V", "methods_and_checks": [{"for": ["AlN", "Al0.75Sc0.25N", "Al0.67Sc0.33N"], "about": "DFT, for one domain at 0 K, from structures that the learned potential PET-MAD proposed. Each functional has its own relaxations. Against measurements, the constants d of stress-free cells in r²SCAN+rVV10 had errors of −22 to +28% (9 values) in AlN and its alloys."}, {"for": ["GaN"], "about": "DFT, for one domain at 0 K, from structures that the learned potential PET-MAD proposed. Each functional has its own relaxations. This quantity wasn't checked against measurements in GaN."}], "members": [{"member": "AlN", "r²SCAN+rVV10": 3.67, "r²SCAN": 3.54, "PBEsol": 4.2, "LDA": 4.16, "HSE06": 3.76}, {"member": "GaN", "r²SCAN+rVV10": 1.88, "r²SCAN": 1.72, "PBEsol": 1.91, "LDA": 1.95, "HSE06": 1.81}, {"member": "Al0.75Sc0.25N", "r²SCAN+rVV10": 8.32, "r²SCAN": 7.98, "PBEsol": 9.65, "LDA": 9.83, "HSE06": 8.41}, {"member": "Al0.67Sc0.33N", "r²SCAN+rVV10": 12.11, "r²SCAN": 11.15, "PBEsol": 14.59, "LDA": 15.75, "HSE06": 11.97}], "agreement": {"margin": 0.05, "all methods": {"on_each_member's_sign": {"agree": 4, "disagree": 0}, "on_each_pair's_order": {"agree": 6, "disagree": 0}}, "r²SCAN against r²SCAN+rVV10": {"on_each_member's_sign": {"agree": 4, "disagree": 0}, "on_each_pair's_order": {"agree": 6, "disagree": 0}, "mean_difference": -0.397, "mean_absolute_difference_as_percent_of_the_mean_size": 6.1, "mean_absolute_difference_in_changes_between_members_as_percent_of_their_mean_size": 7.6}, "PBEsol against r²SCAN+rVV10": {"on_each_member's_sign": {"agree": 4, "disagree": 0}, "on_each_pair's_order": {"agree": 6, "disagree": 0}, "mean_difference": 1.09, "mean_absolute_difference_as_percent_of_the_mean_size": 16.8, "mean_absolute_difference_in_changes_between_members_as_percent_of_their_mean_size": 23.1}, "LDA against r²SCAN+rVV10": {"on_each_member's_sign": {"agree": 4, "disagree": 0}, "on_each_pair's_order": {"agree": 6, "disagree": 0}, "mean_difference": 1.43, "mean_absolute_difference_as_percent_of_the_mean_size": 22.0, "mean_absolute_difference_in_changes_between_members_as_percent_of_their_mean_size": 33.2}, "HSE06 against r²SCAN+rVV10": {"on_each_member's_sign": {"agree": 4, "disagree": 0}, "on_each_pair's_order": {"agree": 6, "disagree": 0}, "mean_difference": -0.0075, "mean_absolute_difference_as_percent_of_the_mean_size": 1.5, "mean_absolute_difference_in_changes_between_members_as_percent_of_their_mean_size": 2.4}}}, {"quantity": "the wurtzite phase's thickness coupling kt², in %", "methods_and_checks": [{"for": ["AlN", "Al0.75Sc0.25N", "Al0.67Sc0.33N"], "about": "DFT, for one domain at 0 K, from structures that the learned potential PET-MAD proposed. Each functional has its own relaxations. Against measurements, the coupling of stress-free cells in r²SCAN+rVV10 had errors of −4 to +94% (7 values) in AlN and its alloys."}, {"for": ["GaN"], "about": "DFT, for one domain at 0 K, from structures that the learned potential PET-MAD proposed. Each functional has its own relaxations. This quantity wasn't checked against measurements in GaN."}], "members": [{"member": "AlN", "r²SCAN+rVV10": 5.7, "r²SCAN": 5.3, "PBEsol": 6.4, "LDA": 6.8, "HSE06": 5.9}, {"member": "GaN", "r²SCAN+rVV10": 1.4, "r²SCAN": 1.2, "PBEsol": 1.3, "LDA": 1.5, "HSE06": 1.3}, {"member": "Al0.75Sc0.25N", "r²SCAN+rVV10": 13.6, "r²SCAN": 12.6, "PBEsol": 15.3, "LDA": 16.5, "HSE06": 13.9}, {"member": "Al0.67Sc0.33N", "r²SCAN+rVV10": 19.9, "r²SCAN": 17.8, "PBEsol": 22.9, "LDA": 25.8, "HSE06": 19.8}], "agreement": {"margin": 0.15, "all methods": {"on_each_member's_sign": {"agree": 4, "disagree": 0}, "on_each_pair's_order": {"agree": 6, "disagree": 0}}, "r²SCAN against r²SCAN+rVV10": {"on_each_member's_sign": {"agree": 4, "disagree": 0}, "on_each_pair's_order": {"agree": 6, "disagree": 0}, "mean_difference": -0.925, "mean_absolute_difference_as_percent_of_the_mean_size": 9.1, "mean_absolute_difference_in_changes_between_members_as_percent_of_their_mean_size": 9.9}, "PBEsol against r²SCAN+rVV10": {"on_each_member's_sign": {"agree": 4, "disagree": 0}, "on_each_pair's_order": {"agree": 6, "disagree": 0}, "mean_difference": 1.33, "mean_absolute_difference_as_percent_of_the_mean_size": 13.5, "mean_absolute_difference_in_changes_between_members_as_percent_of_their_mean_size": 16.2}, "LDA against r²SCAN+rVV10": {"on_each_member's_sign": {"agree": 4, "disagree": 0}, "on_each_pair's_order": {"agree": 6, "disagree": 0}, "mean_difference": 2.5, "mean_absolute_difference_as_percent_of_the_mean_size": 24.6, "mean_absolute_difference_in_changes_between_members_as_percent_of_their_mean_size": 30.3}, "HSE06 against r²SCAN+rVV10": {"on_each_member's_sign": {"agree": 4, "disagree": 0}, "on_each_pair's_order": {"agree": 6, "disagree": 0}, "mean_difference": 0.075, "mean_absolute_difference_as_percent_of_the_mean_size": 1.7, "mean_absolute_difference_in_changes_between_members_as_percent_of_their_mean_size": 2.4}}}, {"quantity": "the wurtzite phase's C33, in GPa", "methods_and_checks": [{"for": ["AlN", "Al0.75Sc0.25N", "Al0.67Sc0.33N"], "about": "DFT, for one domain at 0 K, from structures that the learned potential PET-MAD proposed. Each functional has its own relaxations. Against measurements, the stiffness of stress-free cells in r²SCAN+rVV10 had errors of −16 to +14% (19 values) in AlN and its alloys."}, {"for": ["GaN"], "about": "DFT, for one domain at 0 K, from structures that the learned potential PET-MAD proposed. Each functional has its own relaxations. Against measurements, the stiffness of stress-free cells in r²SCAN+rVV10 had errors of −2 to +5% (5 values) in GaN."}], "members": [{"member": "AlN", "r²SCAN+rVV10": 381.0, "r²SCAN": 379.0, "PBEsol": 352.0, "LDA": 370.0, "HSE06": 376.0}, {"member": "GaN", "r²SCAN+rVV10": 395.0, "r²SCAN": 390.0, "PBEsol": 373.0, "LDA": 400.0, "HSE06": 390.0}, {"member": "Al0.75Sc0.25N", "r²SCAN+rVV10": 256.0, "r²SCAN": 257.0, "PBEsol": 233.0, "LDA": 240.0, "HSE06": 253.0}, {"member": "Al0.67Sc0.33N", "r²SCAN+rVV10": 207.0, "r²SCAN": 212.0, "PBEsol": 185.0, "LDA": 185.0, "HSE06": 207.0}], "agreement": {"margin": 1.5, "all methods": {"on_each_member's_sign": {"agree": 4, "disagree": 0}, "on_each_pair's_order": {"agree": 6, "disagree": 0}}, "r²SCAN against r²SCAN+rVV10": {"on_each_member's_sign": {"agree": 4, "disagree": 0}, "on_each_pair's_order": {"agree": 6, "disagree": 0}, "mean_difference": -0.25, "mean_absolute_difference_as_percent_of_the_mean_size": 1.0, "mean_absolute_difference_in_changes_between_members_as_percent_of_their_mean_size": 4.8}, "PBEsol against r²SCAN+rVV10": {"on_each_member's_sign": {"agree": 4, "disagree": 0}, "on_each_pair's_order": {"agree": 6, "disagree": 0}, "mean_difference": -24.0, "mean_absolute_difference_as_percent_of_the_mean_size": 7.7, "mean_absolute_difference_in_changes_between_members_as_percent_of_their_mean_size": 3.2}, "LDA against r²SCAN+rVV10": {"on_each_member's_sign": {"agree": 4, "disagree": 0}, "on_each_pair's_order": {"agree": 6, "disagree": 0}, "mean_difference": -11.0, "mean_absolute_difference_as_percent_of_the_mean_size": 4.4, "mean_absolute_difference_in_changes_between_members_as_percent_of_their_mean_size": 12.5}, "HSE06 against r²SCAN+rVV10": {"on_each_member's_sign": {"agree": 4, "disagree": 0}, "on_each_pair's_order": {"agree": 6, "disagree": 0}, "mean_difference": -3.25, "mean_absolute_difference_as_percent_of_the_mean_size": 1.0, "mean_absolute_difference_in_changes_between_members_as_percent_of_their_mean_size": 2.5}}}]}